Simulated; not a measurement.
{"formula": "CdSiAsP", "space_group": "I2_12_12_1", "property": "infrared spectrum", "method": {"name": "r²SCAN, from the harmonic vibrations at Γ and the Born charges", "program": "dft", "known_error": "In our tests of r²SCAN on 200 measured infrared and Raman lines of 41 crystals, half of the frequencies were within 1.6% and nine in ten within 7%, soft ones worst, but no intensity was compared with a measurement."}, "notes": ["By symmetry, the optical modes are 4A, seen in Raman spectra alone; and 5B1 + 6B2 + 6B3, seen in both Raman and infrared spectra.", "The lines are at their harmonic, transverse frequencies. Stability away from Γ wasn't calculated. Intensities are areas, averaged over directions and for a mole of the formula as it's written. A relative one has the largest as 100, and is null where symmetry forbids the line. Brackets give the direction of the field that is absorbed. Only the main shares of the kinetic energy are given. A line with no motion named may still stretch bonds.", "The remaining notes are on the crystal's structure and ground state.", "The gap in r²SCAN is typically 20 to 30% too narrow, by our tests."], "caution": "Some of these results are doubtful; see the notes after them.", "structure": {"cell": {"a": 5.765, "b": 5.845, "c": 10.705}, "sites": [["Cd", "4c", 0, 0.25, 0.1172], ["Si", "4c", 0, 0.25, 0.6209], ["As", "4a", 0.2882, 0, 0.25], ["P", "4b", 0.25, 0.5486, 0]], "relaxed_in": "r²SCAN", "starting_structure": "a calculated one, made by putting other elements into a structure from the Materials Project or the Crystallography Open Database and relaxing it with the learned potential PET-OMat"}, "values": {"infrared_active_lines": 17, "strongest_line_cm-1": 461, "its_intensity_km_per_mol": 297, "total_intensity_km_per_mol": 1286, "highest_polar_longitudinal_frequency_cm-1": 479, "lines": [{"frequency_cm-1": 59, "symmetry": "B2 (∥ b)", "relative_intensity": 0, "raman_active": true, "kinetic_energy": "Cd 72%, As 18%"}, {"frequency_cm-1": 61, "symmetry": "B3 (∥ a)", "relative_intensity": 0, "raman_active": true, "kinetic_energy": "Cd 77%"}, {"frequency_cm-1": 82, "symmetry": "A", "relative_intensity": null, "raman_active": true, "kinetic_energy": "Cd 87%"}, {"frequency_cm-1": 94, "symmetry": "B1 (∥ c)", "relative_intensity": 2, "raman_active": true, "kinetic_energy": "Cd 41%, As 29%, Si 22%"}, {"frequency_cm-1": 121, "symmetry": "B2 (∥ b)", "relative_intensity": 6, "raman_active": true, "kinetic_energy": "As 51%, Cd 33%, Si 16%"}, {"frequency_cm-1": 144, "symmetry": "B3 (∥ a)", "relative_intensity": 14, "raman_active": true, "kinetic_energy": "Cd 47%, Si 23%, P 21%"}, {"frequency_cm-1": 200, "symmetry": "B1 (∥ c)", "relative_intensity": 9, "raman_active": true, "kinetic_energy": "As 88%"}, {"frequency_cm-1": 201, "symmetry": "B2 (∥ b)", "relative_intensity": 11, "raman_active": true, "kinetic_energy": "As 69%, Cd 31%"}, {"frequency_cm-1": 201, "symmetry": "B3 (∥ a)", "relative_intensity": 3, "raman_active": true, "kinetic_energy": "As 36%, Si 26%, P 20%"}, {"frequency_cm-1": 208, "symmetry": "A", "relative_intensity": null, "raman_active": true, "kinetic_energy": "As 88%"}, {"frequency_cm-1": 227, "symmetry": "B2 (∥ b)", "relative_intensity": 10, "raman_active": true, "kinetic_energy": "P 45%, Si 28%, Cd 18%"}, {"frequency_cm-1": 266, "symmetry": "B3 (∥ a)", "relative_intensity": 16, "raman_active": true, "kinetic_energy": "P 86%"}, {"frequency_cm-1": 274, "symmetry": "B1 (∥ c)", "relative_intensity": 7, "raman_active": true, "kinetic_energy": "P 67%, As 29%"}, {"frequency_cm-1": 293, "symmetry": "B1 (∥ c)", "relative_intensity": 29, "raman_active": true, "kinetic_energy": "P 58%, As 21%, Si 19%"}, {"frequency_cm-1": 312, "symmetry": "A", "relative_intensity": null, "raman_active": true, "kinetic_energy": "P 75%, Si 21%"}, {"frequency_cm-1": 387, "symmetry": "B2 (∥ b)", "relative_intensity": 23, "raman_active": true, "kinetic_energy": "Si 77%, As 23%", "motion": "stretches Si–As"}, {"frequency_cm-1": 388, "symmetry": "B3 (∥ a)", "relative_intensity": 16, "raman_active": true, "kinetic_energy": "Si 86%", "motion": "stretches Si–As"}, {"frequency_cm-1": 411, "symmetry": "A", "relative_intensity": null, "raman_active": true, "kinetic_energy": "Si 75%, P 22%", "motion": "stretches Si–P and Si–As"}, {"frequency_cm-1": 439, "symmetry": "B1 (∥ c)", "relative_intensity": 89, "raman_active": true, "kinetic_energy": "P 53%, Si 44%", "motion": "stretches Si–P"}, {"frequency_cm-1": 439, "symmetry": "B2 (∥ b)", "relative_intensity": 97, "raman_active": true, "kinetic_energy": "Si 65%, P 34%", "motion": "stretches Si–P"}, {"frequency_cm-1": 461, "symmetry": "B3 (∥ a)", "relative_intensity": 100, "raman_active": true, "kinetic_energy": "Si 51%, P 49%", "motion": "stretches Si–P"}]}, "ground_state": {"method": "r²SCAN", "program": "dft", "energy_above_hull_meV_per_atom": 6, "magnetic_order": "none"}, "notes_on_the_results": {"notes": ["The second strongest line, at 439 cm⁻¹, is 97% as strong as the strongest, so a small error could make them change places.", "The Born charges, as means over directions and each element's atoms, are 2.10 for Cd, 2.19 for Si, −1.96 for As and −2.32 for P."]}, "run_times": {"this_property": ["r²SCAN DFPT Γ-point phonons, permittivity and Born charges with their ground state (8 atoms, 128 k-points, 960-point non-uniform k-mesh for the field's response in a reduced basis): 6.5 min on 16 vCPUs (AMD EPYC)."]}}